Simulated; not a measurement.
{"formula": "Ga2AsP", "space_group": "P-4m2", "property": "point defect", "of": {"defect": "P on Ga's site"}, "method": {"name": "r²SCAN supercell at one k-point, searched from several starting structures in PBEsol, corrected for its size, and set against HSE06's band edges", "program": "VASP 6.6.1, with our DFT code for the band edges and the permittivity, and pydefect 0.10.1 for the correction", "known_error": "This sort of defect wasn't checked systematically, but donors' levels deeper than 0.1 eV were 0.4 eV from measured ones on average, and anion vacancies' 0.6 eV; formation energies were 0.5 eV off for Schottky and Frenkel pairs, nearly all in halides, and a like calculation of neutral oxygen vacancies was 0.8 eV off."}, "notes": ["Only the nearest neighbours are listed, so longer bonds may be left out.", "The remaining notes are on the crystal's structure and ground state.", "The gap in r²SCAN is typically 20 to 30% too narrow, by our tests."], "caution": "Some of these results are doubtful; see the notes after them.", "structure": {"cell": {"a": 3.929, "c": 5.559}, "sites": [["Ga", "2g", 0, 0.5, 0.2585], ["As", "1a", 0, 0, 0], ["P", "1c", 0.5, 0.5, 0.5]], "relaxed_in": "r²SCAN", "starting_structure": "an ordered model of a disordered alloy, made by putting other elements into a structure from the Materials Project or the Crystallography Open Database and relaxing it with the learned potential PET-OMat"}, "values": {"host_band_gap_eV": 1.89, "stable_charges": [2, 1, 0, -1], "transition_levels": [{"charges": "+2/+1", "above_valence_band_eV": 0.7, "below_conduction_band_eV": 1.19}, {"charges": "+1/0", "above_valence_band_eV": 0.96, "below_conduction_band_eV": 0.93}, {"charges": "0/-1", "above_valence_band_eV": 1.65, "below_conduction_band_eV": 0.25}], "formation_energy_with_fermi_level_at_valence_band_top_eV": {"+2": 0.5, "+1": 1.2, "0": 2.16, "-1": 3.81, "-2": 5.74}, "formation_energy_with_fermi_level_in_mid_gap_eV": 2.14, "growth_for_these_energies": {"favours_the_defect": "most", "chemical_potentials_from_elements_at_0_K_eV": {"P": -0.14, "Ga": -0.91}, "in_equilibrium_with": ["the phases into which the crystal would decompose, in its place", "elemental As", "solid GaP from the Materials Project"]}, "opposite_growth": {"chemical_potentials_from_elements_at_0_K_eV": {"P": -1.05, "Ga": 0.0}, "in_equilibrium_with": ["the phases into which the crystal would decompose, in its place", "elemental Ga", "solid GaAs from the Materials Project"], "adds_to_formation_energy_eV": 1.81}, "unpaired_electrons": {"+2": 0, "+1": 1, "0": 0, "-1": 1}, "capture_of_a_carrier": {"charge_before": 0, "captures": "hole", "zero_phonon_line_eV": 0.96, "relaxation_energy_eV": 0.18, "mean_phonon_energy_meV": 31, "huang_rhys_factor": null, "classical_barrier_to_nonradiative_capture_eV": 0.86, "emission_peak_if_radiative_eV": 0.78, "emission_width_at_300_K_eV": 0.24}}, "ground_state": {"method": "r²SCAN", "program": "our DFT code", "energy_above_hull_meV_per_atom": 8, "magnetic_order": "none"}, "notes_on_the_results": {"notes": ["Charges from +2 to −2 were calculated, in a supercell of 48 atoms whose images lie 10.4 Å apart. There, at one mean-value k-point, away from Γ, VASP relaxed 18 defect structures with PBEsol, and then, with r²SCAN, the best at each charge that the defect held. A relaxation stops, often at its first step in the second functional, once it is predicted to gain under 4 meV more in the first or 8 meV in the second, and that gain is counted. One that runs out of steps may have up to 50 meV left. The size correction (after Kumagai and Oba) uses a static permittivity of 12.3.", "Aligned by the mean electrostatic potential, HSE06's valence-band top lies 0.20 eV below r²SCAN's, and its conduction-band bottom 0.14 eV above r²SCAN's, whose gap is 1.55 eV with the supercell's settings. Unless it is said below, a deep level stays put while those edges move, so its depth changes by that edge's shift.", "At a charge of +2, it has 2 P at 2.26 Å and 2 As at 2.37 Å, where Ga had 2 P at 2.38 Å and 2 As at 2.43 Å. At a charge of +1, with one unpaired electron and 75% of the atoms' spin on three P and two As, it has 2 P at 2.32 Å and 2 As at 2.43 Å, where Ga had 2 P at 2.38 Å and 2 As at 2.43 Å. At a charge of 0, it has 2 P at 2.37 to 2.61 Å and 2 As at 2.42 Å, where Ga had 2 P at 2.38 Å and 2 As at 2.43 Å. At a charge of −1, with one unpaired electron and 56% of the atoms' spin on two P, it has 2 P at 2.28 to 2.40 Å and 1 As at 2.36 Å, where Ga had 2 P at 2.38 Å and 2 As at 2.43 Å, and lies 1.0 Å off the site.", "These energies put the crystal 8 meV per atom above its competing phases of other formulas, which is within the functional's error, so it is taken as level with them, which narrows the chemical potentials' range or fixes them.", "At a charge of 0 the defect can capture a hole from the valence-band top, which frees 0.96 eV. The atoms then move, by 4.9 amu^½ Å in mass-weighted distance, and give 0.18 eV to phonons, so the emission peaks at 0.78 eV. Of that relaxation, 0.03 eV is the correction for the cell's size, mostly for the ions' polarisation beyond it. The motion and its forces are only those within the cell. By the forces that set off that motion, the phonons' mean energy is 31 meV, and so the Huang–Rhys factor is 5.9. That makes the band 0.17 eV wide at half its height in the cold, and 0.24 eV at 300 K. The two states' parabolas cross 0.86 eV up, which is the classical barrier to capture without light. Any error in HSE06's gap passes into these energies. Stiff modes rule the phonons' mean energy, and far softer ones the atoms' motion, so that Huang–Rhys factor can't be trusted. In our tests in GaN, this method's emission peaks were 0.15 to 0.9 eV too low.", "Another form of this crystal is 4 meV per atom lower, so this one may be unstable to a distortion that this supercell can't hold."]}, "run_times": {"this_property": ["Our DFT code, r²SCAN single point (4 atoms, 96 k-points): 5 s on 4 vCPUs (AMD EPYC).", "Our DFT code, HSE06 single point with band energies (4 atoms, 108 k-points, bands at 1 k-point): 13 s on 16 vCPUs (AMD EPYC).", "Our DFT code, r²SCAN single point with band energies (4 atoms, 216 k-points, bands at 4 k-points): 7 s on 4 vCPUs (AMD EPYC).", "Our DFT code, r²SCAN DFPT Γ-point phonons, permittivity and Born charges with their ground state (4 atoms, 245 k-points, 1,183-point k-mesh for the density and further k-points of its own for the field's response): 41 s on 4 vCPUs (AMD EPYC).", "pydefect, finite-size charge corrections, 18 runs: 2 s each on 4 vCPUs (AMD EPYC), summing to 36 s.", "Its runs, timed or not, include those on the perfect crystal, and any on an element, but not those behind its hull of competing phases."]}}